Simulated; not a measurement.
{"formula": "C5H5AgClN5O4", "space_group": "P-1", "property": "effective masses", "method": {"name": "r²SCAN+rVV10 without spin–orbit coupling or phonons, as the bare bands' conductivity masses, averaged over each edge's carriers at 300 K", "program": "The DFT code and BoltzTraP2 26.3.1"}, "notes": ["A carrier's mass is the harmonic mean over directions.", "The distance to the next band is the least at one k-point, among the states within 0.1 eV of the edge.", "A density-of-states mass gives the effective density of states at 300 K, and can lie under the conductivity mass where a band isn't parabolic.", "Values are capped at 50 mₑ. A heavier mass is only rough, and the interpolation's noise can make it far too light.", "Coordinates of k are in the reciprocal axes of the conventional cell.", "The remaining notes are on the crystal's structure and ground state.", "r²SCAN+rVV10 puts Cu's and Ag's filled d levels too high, so such a compound's gap is typically 0.6 to 1.1 eV too narrow, and can close."], "structure": {"cell": {"a": 5.799, "b": 8.164, "c": 10.181, "alpha": 109.66, "beta": 92.54, "gamma": 102.9}, "sites": [["Ag", "2i", 0.0062, 0.431, 0.1135], ["C", "2i", 0.3142, 0.3212, 0.8751], ["C", "2i", 0.3217, 0.3889, 0.6765], ["C", "2i", 0.4019, 0.2133, 0.0287], ["C", "2i", 0.4277, 0.796, 0.2906], ["C", "2i", 0.4866, 0.2919, 0.6285], ["O", "2i", 0.0127, 0.9226, 0.8064], ["O", "2i", 0.0424, 0.8719, 0.5662], ["O", "2i", 0.0996, 0.3747, 0.3592], ["O", "2i", 0.3081, 0.7844, 0.6968], ["N", "2i", 0.2321, 0.4059, 0.7991], ["N", "2i", 0.2624, 0.3135, 1.0001], ["N", "2i", 0.2718, 0.894, 0.3218], ["N", "2i", 0.4597, 0.8418, 0.0673], ["N", "2i", 0.4805, 0.2257, 0.8338], ["H", "2i", 0.1938, 0.9054, 0.4105], ["H", "2i", 0.2186, 0.9507, 0.2551], ["H", "2i", 0.2552, 0.457, 0.6142], ["H", "2i", 0.4024, 0.1808, 0.1229], ["H", "2i", 0.4507, 0.718, 0.4717], ["Cl", "2i", 0.0669, 0.8006, 0.6775]], "relaxed_in": "r²SCAN+rVV10", "starting_structure": "a measured one from the Crystallography Open Database"}, "values": {"electron_mass_mₑ": 9.2, "electron_masses_by_direction_mₑ": {"at 13° from [1−1−1]": 4.2, "at 25° from [111]": 18, "at 4° from [01−1]": 29}, "electron_density_of_states_mass_mₑ": 9.3, "effective_density_of_conduction_states_at_300_K_per_cm3": 7.2e+20, "conduction_bottom_at": "zone-boundary point k = (0, 0.5, 0)", "distance_to_the_next_conduction_band_eV": 0.0, "hole_mass_mₑ": 11, "hole_masses_by_direction_mₑ": {"along a": 4.8, "at 12° from b": 20, "at 4° from the normal to the ab plane": "over 50"}, "hole_density_of_states_mass_mₑ": 8.9, "effective_density_of_valence_states_at_300_K_per_cm3": 6.7e+20, "valence_top_at": "zone-boundary point k = (0, 0.5, −0.5)", "distance_to_the_next_valence_band_eV": 0.23}, "ground_state": {"method": "r²SCAN+rVV10", "program": "dft", "energy_above_hull_meV_per_atom": 570, "magnetic_order": "none"}, "notes_on_the_results": {"notes": ["The valence band comes within 0.02 eV of its top at the zone-boundary point k = (0, 0.5, 0) too.", "Holes, whose edge lies at the zone-boundary point k = (0, 0.5, −0.5): 4.78 mₑ along a, 20.2 at 12° from b and 62 at 4° from the normal to the ab plane, with a harmonic mean of 10.9. Their band comes within 0.02 eV of that edge at the zone-boundary point k = (0, 0.5, 0), where the gap counts as direct. Their density-of-states mass, with all bands and valleys, is 8.92 mₑ. At the edge's own wavevector, the next band lies 0.44 eV lower. Among the states within 0.1 eV of the edge, that vertical distance falls to about 0.23 eV."], "on_the_method": {"known_error": "We have no test on crystals of molecules or on bands as narrow as its electrons' and holes', whose masses depend strongly on the functional, and whose real carriers often hop as small polarons."}}, "run_times": {"this_property": ["r²SCAN+rVV10 single point with band energies, 6 runs (42 atoms, 24 k-points): from 7 s (bands at 14 k-points) to 41 s (bands at 320 k-points) on 16 vCPUs (AMD EPYC), summing to 2.1 min.", "BoltzTraP2, band interpolation and Boltzmann transport (42 atoms, 5 bands, 342 irreducible k-points): 6 s on 4 vCPUs (AMD EPYC).", "Together these used 33 vCPU-minutes."]}}